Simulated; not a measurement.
{"formula": "C13H18N4O3", "space_group": "C2/c", "property": "Bader charges", "method": {"name": "r²SCAN+rVV10, with Bader's analysis of the density", "program": "our DFT code", "known_error": "In our tests on over 100 crystals, our DFT code's and VASP's mean charges of an element differed by 0.01 e in the median, and by about 0.3 e at most, in perchlorates, where our DFT code's match a calculation with all the electrons."}, "notes": ["Sites are numbered by element in the order of the structure's list, and are given only where an element's atoms differ by 0.05 e or more.", "A Bader charge is not an oxidation state: in a salt it's usually smaller, and in an alloy it also counts how the atoms share the space.", "Our own script averages the atoms' charges, and gives any maximum of the density on a bond between two like atoms of a non-metal or metalloid to those atoms.", "The remaining notes are on the crystal's structure and ground state.", "In a crystal of molecules, the gap in r²SCAN+rVV10 was typically 35 to 45% narrower than by G₀W₀ in our tests."], "values": {"mean_charges_e": {"C": 0.37, "H": 0.24, "O": -1.28, "N": -1.32}, "charges_of_unlike_sites_e": {"C1": 1.99, "C2": 0.4, "C3": 0.53, "C4": -0.01, "C5": -0.05, "C6": -0.03, "C7": 0.54, "H1": 0.51, "H2": 0.62, "H3": 0.07, "H4": 0.05, "H5": 0.62, "H6": 0.11, "H7": 0.08, "H8": 0.08, "H9": 0.06}, "mean_basin_volumes_Å3": {"C": 9.4, "H": 4.9, "O": 18.7, "N": 14.7}}, "structure": {"cell": {"a": 16.218, "b": 6.914, "c": 11.76, "beta": 93.75}, "sites": [["C", "4e", 0, 0.0869, 0.25], ["C", "8f", 0.0859, 0.0686, 0.4298], ["C", "8f", 0.1589, 0.4166, 0.6306], ["C", "8f", 0.1761, 0.079, 0.4061], ["C", "8f", 0.2022, 0.1647, 0.3073], ["C", "8f", 0.2143, 0.333, 0.7113], ["C", "8f", 0.2363, 0.0012, 0.9813], ["H", "8f", 0.0372, 0.1658, 0.8329], ["H", "8f", 0.0413, 0.466, 0.3361], ["H", "8f", 0.0618, 0.2126, 0.4468], ["H", "8f", 0.079, 0.0179, 1.0063], ["H", "8f", 0.1018, 0.4407, 0.9311], ["H", "8f", 0.0929, 0.4175, 0.6416], ["H", "8f", 0.1571, 0.2288, 0.2462], ["H", "8f", 0.1914, 0.2688, 0.787], ["H", "8f", 0.2187, 0.0703, 0.0592], ["O", "4e", 0, 0.2683, 0.25], ["O", "8f", 0.0559, 0.4122, 0.874], ["N", "8f", 0.0356, 0.0177, 0.8371], ["N", "8f", 0.183, 0.5, 0.0358]], "relaxed_in": "r²SCAN+rVV10", "starting_structure": "a measured one from the Crystallography Open Database"}, "ground_state": {"method": "r²SCAN+rVV10", "program": "our DFT code", "energy_above_hull_meV_per_atom": 150, "magnetic_order": "none"}, "notes_on_the_results": {"notes": ["The remaining notes are on the crystal's structure and ground state.", "Its volume ends 8% smaller than in the measured structure from which it began. The calculation leaves out thermal and zero-point expansion."]}, "run_times": {"this_property": ["Our DFT code, r²SCAN+rVV10 single point with Bader charges (76 atoms, 72 k-points): 55 s on 16 vCPUs (Intel Xeon)."]}}